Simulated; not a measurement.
{"step": "Al(dmap)(CH3)2* → Al(dmap)(CH3)* + CH3*", "abbreviations": {"dmap": "1-dimethylamino-2-propoxide, C5H12NO"}, "face": "θ-CuAl₂(101)", "about": "Part of a network of reactions for the thermal atomic layer deposition of CuAl2 on itself. The slab was cut from the crystal at rev-vdW-DF2's lattice (a = 6.044, c = 4.870 Å), and is 6.3 Å thick, with its lowest 42% of atoms held and Al and Cu outermost. In rev-vdW-DF2 its surface energy is 20% above that of the lowest face that was tried, (001), at chemical potentials midway between those of the film's equilibria with its two neighbouring solids. In rev-vdW-DF2's tests of this slab with Cl, CO and an adatom, a finer k-mesh than the energies' moved an energy of adsorption by up to 0.03 eV (2.5%), a wider cell (where the site was the same) by 0.01 eV (1.1%), and more held layers by 0.11 eV (10.4%), where the percentages are of those energies' mean size. By rev-vdW-DF2's static energies this ending would take up more Al even at the film's Al-poor limit, so a lone fragment here binds to a face that would probably be partly covered. The film is taken to be this form of the crystal, though it may grow in another, or be amorphous.", "method": "Plane-wave PAW DFT in our DFT code. rev-vdW-DF2 made the structures and vibrations, from starts that learned potentials proposed, and r²SCAN+rVV10, optB88-vdW and RPBE are single points on those structures. optB88-vdW is close kin to rev-vdW-DF2, so their agreement shows little, and RPBE has no dispersion, so it binds large fragments too weakly. A star marks what is adsorbed. Each fragment is alone in its cell on a clean face, where a film that grows is crowded and rough. Energies are electronic, with no zero-point energy unless they say so. The slab is Al64Cu32, with its lowest 40 atoms held, in a cell of 1.88 nm² by 25 Å, with a dipole correction. Its k-mesh is 2×2 shifted for structures and 2×2 shifted for energies, which are extrapolated from a Gaussian smearing of 0.2 eV. Each energy had a search for lower electronic states. rev-vdW-DF2's also tested for a magnet, and the other methods have spin only where it found one. Wavenumbers are with the slab held still, so by the reduced mass the stretch of a bond to one of its atoms is too low, by up to about half where that atom is much the lighter. Reactants and products are each at their lowest found, and apart, from runs that aren't among those timed here. Free molecules and solids were relaxed in rev-vdW-DF2 too, in cells and meshes of their own, and each method has one cutoff for them and the slab. Atoms count as bonded within 1.22 times the sum of their covalent radii plus 0.1 Å, and hollows of different stacking aren't told apart.", "search": "The learned potential PET-MAD began 18 scans and 40 guesses with the bonds half made, and refined the lowest, which it also tried at 24 other places. Another learned potential climbed from 32 copies of the lowest tops. DFT tried 4 of the lowest paths, and a lower one may exist. Moves between sites and conformers are taken to be faster than the step. One calculator jumped between all these structures, which is the likely cause of any warning on its trajectory's energy.", "known_errors": ["Against 15 barriers of small molecules on Ru, Rh, Ir and NiAl, derived from measurements (three are those of functionals that match molecular beams, one of them RPBE), the mean absolute error was 0.41 eV (46% of the mean size) in rev-vdW-DF2, 0.50 (55%) in r²SCAN+rVV10, 0.35 (39%) in optB88-vdW and 0.16 (18%) in RPBE. On average rev-vdW-DF2 put the 7 from the gas 0.56 eV (77%) too low, the 5 splittings on the surface 0.29 eV (31%) too low and the 3 recombinations 0.28 eV (22%) too high. In rev-vdW-DF2, 29 differences between them of over 0.2 eV (0.87 on average) were 58% off, and 86% had the right sign. So rev-vdW-DF2 missed our pass mark (0.2 eV and 25%, with differences under 50% off and 85% right in sign). RPBE met it. Trends between faces are barely tested. No measured case had a halogen, a precursor or a large ligand, or was on Mo or a silicide.", "In all 26 whole reactions that were checked against tabulated enthalpies (of metal halides, carbonyls and RuO₄), all four methods put the way from the gaseous precursor to the film too far uphill, by a mean 1.6 to 1.9 eV a molecule (47% to 57% of the mean size). Their spread doesn't show this error, and how it's shared among the steps is unknown.", "A random 162 steps were searched again on PET-MAD alone, about three times as hard and from another seed. In rev-vdW-DF2 its top was over 0.1 eV lower (about 14% of a typical barrier) in 24, and that much higher in 11. Only 10 of the lower ones were converged saddles that lead to the products, and those were at most 0.5 eV lower.", "As a test of the program alone, VASP made r²SCAN+rVV10 single points on the same structures for 1099 steps of smaller fragments without spin. Its barriers differed from our DFT code's by a mean 0.004 eV (0.6% of their mean size), and by at most 0.03."], "outcome": "The top is a saddle that was converged on DFT's forces, with a negative curvature along its mode. DFT relaxations from its two sides gave the structures before and after it. Those could stop at 0.05 eV/Å, so either may be a shelf and no true minimum.", "top_above_the_reactants_eV": {"rev-vdW-DF2": 0.56, "r²SCAN+rVV10": 0.58, "optB88-vdW": 0.62, "RPBE": 0.66, "range": "0.10 eV, 17% of their mean size (0.06 eV without RPBE)"}, "top_above_the_free_molecule_eV": {"rev-vdW-DF2": -0.9, "r²SCAN+rVV10": -1.1, "optB88-vdW": -0.98, "RPBE": 0.47, "range": "1.57 eV, 182% of their mean size (0.20 eV without RPBE)", "signs": "differ, but only by RPBE's"}, "reaction_energy_eV": {"rev-vdW-DF2": -0.37, "r²SCAN+rVV10": -0.61, "optB88-vdW": -0.29, "RPBE": -0.32, "range": "0.32 eV, 81% of their mean size (0.32 eV without RPBE)", "signs": "agree"}, "rates": {"about": "By transition-state theory, at kT/h over the highest in free energy of the top and the two sides, with no tunnelling, diffusion or count of equivalent paths. Where two fragments meet, a constant is per site, and is to be multiplied by both coverages. The adsorbate's atoms vibrate harmonically on a rigid slab, with imaginary modes and those under 50 cm⁻¹ raised to that, which understates the entropy of what is loosely bound.", "°C": [200, 300, 400], "forward": {"rev-vdW-DF2_zero_point_change_to_the_top_eV": -0.02, "rev-vdW-DF2_prefactor_over_the_top_at_300_°C_per_s": "3.4e+11", "log10_rate_constant_per_s": {"rev-vdW-DF2": [5.7, 6.7, 7.4], "r²SCAN+rVV10": [5.5, 6.6, 7.3], "optB88-vdW": [5.1, 6.2, 7.0], "RPBE": [4.7, 5.9, 6.7], "range": [1.0, 0.8, 0.7], "range_without_RPBE": [0.6, 0.5, 0.4]}}, "backward": {"rev-vdW-DF2_zero_point_change_to_the_top_eV": 0.0, "rev-vdW-DF2_prefactor_over_the_top_at_300_°C_per_s": "4.9e+11", "log10_rate_constant_per_s": {"rev-vdW-DF2": [1.8, 3.5, 4.7], "r²SCAN+rVV10": [-1.0, 1.2, 2.8], "optB88-vdW": [2.0, 3.7, 4.9], "RPBE": [1.3, 3.1, 4.3], "range": [3.0, 2.5, 2.1], "range_without_RPBE": [3.0, 2.5, 2.1]}}, "from_the_gas": {"about": "Of an ideal gas that is trapped at every collision, and then either leaves or takes this step, on 15 sites a nm².", "collisions_per_site_and_s_at_10_Pa": [6400.0, 5800.0, 5400.0], "log10_chance_per_collision": {"rev-vdW-DF2": [0.0, 0.0, -0.3], "r²SCAN+rVV10": [0.0, 0.0, 0.0], "optB88-vdW": [0.0, 0.0, -0.1], "RPBE": [-12.2, -11.1, -10.3], "range": [12.2, 11.1, 10.3], "range_without_RPBE": [0.0, 0.0, 0.3]}}}, "in_rev-vdW-DF2": {"apart": {"Al(dmap)(CH3)2*": "O to 1 Al", "Al(dmap)(CH3)*": "Al to 1 Al and 1 Cu; O to 1 Al", "CH3*": "C to 1 Al"}, "along_the_path": {"before": {"eV_against_the_top_on_the_structures_mesh": -0.41, "parting_Al1–C2_Å": 1.95, "bonded": "O to 1 Al"}, "top": {"eV_against_the_top_on_the_structures_mesh": 0.0, "parting_Al1–C2_Å": 2.12, "bonded": "Al to 1 Al and 1 Cu; C to 1 Al; O to 1 Al"}, "after": {"eV_against_the_top_on_the_structures_mesh": -0.53, "parting_Al1–C2_Å": 3.77, "bonded": "Al to 1 Al and 1 Cu; C to 1 Al; O to 1 Al"}}, "at_the_top": {"bonds_to_the_slab_Å": {"Al1–Al(s)": [2.8], "Al1–Cu(s)": [2.92], "C2–Al(s)": [2.45], "O16–Al(s)": [1.88]}, "own_bonds_Å": {"Al1–C2": 2.12, "Al1–C6": 1.98, "C10–C14": 1.52, "Al1–O16": 1.95, "C14–O16": 1.46, "C14–C17": 1.52, "Al1–N20": 2.17, "C17–N20": 1.48, "N20–C21": 1.49, "N20–C25": 1.48}, "bader_charge_e": -0.34, "bader_charges_e": {"Al1": 2.19, "C2": -0.79, "C6": -0.69, "C10": 0.01, "C14": 0.43, "O16": -1.42, "C17": 0.3, "N20": -1.08, "C21": 0.28, "C25": 0.3}, "work_function_eV": {"clean": 4.58, "with_it": 3.47}, "d_band_centre_of_the_bonded_atoms_when_clean_eV": -3.3, "largest_move_of_a_slab_atom_Å": 1.06, "wavenumbers_cm-1": "46i 44 49 74 76 114 136 152 155 181 185 201 211 215 234 242 258 262 280 290 330 355 425 440 461 478 501 521 601 619 643 664 678 804 826 915 921 997 1004 1030 1072 1082 1122 1166 1175 1178 1188 1230 1263 1311 1338 1358 1363 1370 1388 1394 1396 1409 1419 1425 1429 1434 1438 1450 1458 1460 2850 2878 2892 2904 2907 2913 2916 2925 2973 2981 2989 2998 3000 3009 3013 3018 3041 3060", "structure_Å": "Al1 0.00 0.00 2.24; C2 1.65 1.32 2.42; H3 1.46 2.37 2.69; H4 2.04 0.78 3.31; H5 2.53 1.32 1.74; C6 0.45 -1.66 3.22; H7 -0.21 -2.50 2.92; H8 1.48 -1.97 2.99; H9 0.38 -1.57 4.32; C10 -3.69 -1.35 2.86; H11 -4.25 -1.55 1.94; H12 -3.03 -2.21 3.06; H13 -4.41 -1.26 3.69; C14 -2.88 -0.07 2.74; H15 -3.55 0.76 2.45; O16 -1.86 -0.17 1.70; C17 -2.17 0.28 4.05; H18 -2.88 0.76 4.75; H19 -1.79 -0.64 4.52; N20 -1.01 1.16 3.78; C21 -1.47 2.48 3.28; H22 -2.11 2.97 4.04; H23 -2.04 2.37 2.35; H24 -0.60 3.12 3.08; C25 -0.24 1.35 5.02; H26 0.14 0.38 5.37; H27 -0.88 1.78 5.81; H28 0.60 2.02 4.84; Cu(s) 1.01 -1.08 -0.27; Al(s) 1.04 1.39 0.05; Al(s) -2.56 0.07 -0.03"}}, "notes": ["Whatever has over nine atoms other than H is in a wider cell than the rest. Each energy is taken against its own cell's clean slab.", "No barrier was sought between the gas and its adsorbed state."], "notes_on_the_results": {"doubts": ["The top moves an atom of the slab by 1.06 Å, so it doesn't simply lie on the face as that was cut."]}, "run_times": ["a search for a fragment's poses with the learned potential PET-MAD (124 atoms): 1,306 s on 16 vCPUs (Intel Xeon).", "a search for a step's saddles with the learned potential PET-MAD (124 atoms): 1,680 s on 16 vCPUs (AMD EPYC).", "rev-vdW-DF2 search for a saddle and its ends in our DFT code, with the learned potential PET-MAD choosing the steps, 2 runs (124 atoms): 1,306 to 2,488 s each on 16 vCPUs (AMD EPYC, Intel Xeon).", "rev-vdW-DF2 relaxation of a slab in our DFT code (96 atoms): 142 s on 16 vCPUs (Intel Xeon).", "rev-vdW-DF2 single point on a slab in our DFT code, with a search for lower electronic states, 3 runs (96 to 124 atoms): 40 to 522 s each on 16 vCPUs (Intel Xeon).", "r²SCAN+rVV10 single point on a slab in our DFT code, with a search for lower electronic states, 2 runs (96 to 124 atoms): 133 to 136 s each on 16 vCPUs (AMD EPYC, Intel Xeon).", "optB88-vdW single point on a slab in our DFT code, with a search for lower electronic states, 2 runs (96 to 124 atoms): 31 to 188 s each on 16 vCPUs (AMD EPYC, Intel Xeon).", "RPBE single point on a slab in our DFT code, with a search for lower electronic states, 2 runs (96 to 124 atoms): 27 to 34 s each on 16 vCPUs (AMD EPYC).", "searches for saddles and their ends with a learned potential, and not DFT (124 atoms): 41 s on one shared H100.", "rev-vdW-DF2 force constants of an adsorbate by finite differences in our DFT code, 5 runs (124 atoms): 935 to 2,097 s each on 16 vCPUs (AMD EPYC, Intel Xeon)."]}